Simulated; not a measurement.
{"formula": "BeSiAsP", "space_group": "I2_12_12_1", "property": "surface energy and band edges", "of": {"face": "(0 1 1)", "terminations": ["half a plane of As, with Be at 0.56 Å beneath it as cut", "half a plane of As, with Be at 0.56 Å beneath it as cut"]}, "method": {"name": "r²SCAN on a slab, with HSE06 for the band edges that are marked so", "program": "dft", "known_error": "In our tests on ten faces, ionisation energies were on average 0.4 eV off in HSE06 and 0.8 in r²SCAN, and up to 1.1 and 1.7 too low (MgO), and seven faces' affinities 0.3 and 0.4 eV off on average, and up to 0.9 and 1.2; the surface energy is untested."}, "notes": ["The band edges are the crystal's own, and leave out the face's states in the gap, which either side may hold.", "The cut leaves half of one plane on each side, and a face that ends in a whole plane can have very different values.", "The cut breaks 6.6 Be–P (2.19 Å), 3.3 Be–As (2.24 Å) and 3.3 Si–As (2.34 Å) bonds per nm², for the two new faces together.", "The slab's two sides end in the same planes, but their atoms may lie differently, so its energy and stress are their means, and any pair of numbers has one for each.", "The slab is bare and stoichiometric. A learned potential (PET-OMat) chose its cut and starting positions, from which r²SCAN relaxed it, with its middle held. A reconstruction may have been missed.", "The remaining notes are on the crystal's structure and ground state.", "The gap in r²SCAN is typically 20 to 30% too narrow, by our tests."], "caution": "Some of these results are doubtful; see the notes after them.", "structure": {"cell": {"a": 5.221, "b": 5.233, "c": 10.416}, "sites": [["Be", "4c", 0, 0.25, 0.119], ["Si", "4c", 0, 0.25, 0.6213], ["As", "4a", 0.7692, 0, 0.25], ["P", "4b", 0.25, 0.0107, 0]], "relaxed_in": "r²SCAN", "starting_structure": "a calculated one from the Open Quantum Materials Database", "slab": {"atoms": 80, "thickness_A": 23.4, "surface_cell": {"a": 6.39, "b": 9.76, "gamma": 77.5}}}, "values": {"mean_surface_energy_J_per_m2": 1.25, "ionisation_energy_eV": [4.99, 4.97], "electron_affinity_eV": [3.83, 3.81], "ionisation_energy_hse06_eV": [5.2, 5.17], "electron_affinity_hse06_eV": [3.67, 3.65], "empty_surface_states_below_conduction_bottom_eV": 0.36, "mean_tensile_surface_stress_averaged_over_directions_N_per_m": 3.0, "outer_atoms_move_out_from_slab_middle_A": [{"As": -0.11}, {"As": -0.05}]}, "ground_state": {"method": "r²SCAN", "program": "dft", "energy_above_hull_meV_per_atom": 8, "magnetic_order": "none"}, "notes_on_the_results": {"notes": ["Relaxing forms new Be–Si bonds of 2.42 Å.", "It moves Be atoms by up to 1.0 Å, so the values are of a face that has rearranged, and may no longer end as it was cut.", "Another cut of this face gives 1.42 J/m², as the mean of its two sides.", "Another cut of this face gives 1.27 J/m²."]}, "run_times": {"this_property": ["The learned potential PET-OMat, first guess at the structure, which DFT may not use (8 atoms): 10 s on 4 vCPUs (Intel Xeon).", "The learned potential PET-OMat, screening and relaxations of candidate slabs, 3 runs (at most 128 atoms): from 44 s (1 face) to 3.3 min (14 faces) on 16 vCPUs (AMD EPYC), summing to 5.1 min.", "r²SCAN single point, 27 runs: from 8 s (24 atoms, 16 k-points, cell with vacuum) to 2.6 min (80 atoms, 54 k-points, cell with vacuum) on 16 vCPUs (AMD EPYC), summing to 19 min.", "r²SCAN single point, 8 runs: from 8 s (8 atoms, 96 k-points) to 30 s (16 atoms, 144 k-points) on 4 vCPUs (AMD EPYC), summing to 2.1 min.", "r²SCAN relaxation in a fixed cell, 11 runs (cell with vacuum): from 16 s (24 atoms, 9 k-points, 6 steps) to 94 s (40 atoms, 42 k-points, 7 steps) on 16 vCPUs (AMD EPYC), summing to 7.2 min.", "r²SCAN single point with band energies, 4 runs (cell with vacuum): from 51 s (40 atoms, 25 k-points, bands at 20 k-points) to 92 s (80 atoms, 18 k-points, bands at 18 k-points) on 16 vCPUs (AMD EPYC), summing to 5.2 min.", "r²SCAN single point with band energies, 2 runs (8 atoms, bands at 1 k-point): 6 s (48 k-points) and 8 s (5×5×5 k-mesh) on 4 vCPUs (AMD EPYC).", "HSE06 single point with band energies, 2 runs (8 atoms, 5×5×5 k-mesh): 11 s (bands at 1 k-point) and 13 s (bands at 2 k-points) on 16 vCPUs (AMD EPYC).", "HSE06 single point, 5 runs (cell with vacuum): from 27 s (24 atoms, 9 k-points) to 2.2 min (48 atoms, 8 k-points) on 16 vCPUs (AMD EPYC), summing to 6.5 min.", "Together these used 12 vCPU-hours.", "These runs were for 6 cuts of its faces together."]}}